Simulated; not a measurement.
{"formula": "CaMgZn2H8", "space_group": "P-3", "property": "relaxed structure and formation energy", "method": {"name": "r²SCAN", "program": "dft", "known_error": "On compounds other than oxides and halides in our tests, it missed measured formation enthalpies by 0.06 eV per atom and volumes by 1.6% on average. Its competing phases and elements may have used any of our builds. Put on one zero, their energies agreed within 0.13 meV per atom in nine of ten, but about one magnetic run in fifty ended in another state."}, "notes": ["The hull is built from a list of measured and predicted phases of these elements, in the same method. Most of those were relaxed by a learned potential and then loosely by DFT, which in a few left the potential's cell as it was.", "The formation energy leaves out zero-point energy, which matters with so much hydrogen.", "A label such as H1 counts that element's sites, in the structure's order.", "The formation energy is relative to fcc Ca, hcp Mg, hcp Zn and H₂ molecules.", "Our list of phases has no other structure of this formula, so none was compared.", "The gap in r²SCAN is typically 20 to 30% too narrow, by our tests."], "values": {"formation_energy_eV_per_atom": -0.201, "energy_above_hull_meV_per_atom": 53, "cohesive_energy_eV_per_atom": 2.32, "band_gap_eV": 3.87, "gap_is_direct": false, "least_direct_gap_eV": 4.06, "density_g_per_cm3": 2.53, "volume_Å3_per_atom": 11.11, "magnetic_order": "none", "dimensions_of_bonding": 3, "is_polar": false, "nearest_neighbours_Å": {"Zn–H": 1.62, "Mg–H": 1.92, "Ca–H": 2.49}, "neighbours": {"Ca": "12 H (6 at 2.49 and 6 at 2.76 Å) [CaH₁₂ cuboctahedron]", "Mg": "6 H at 1.92 Å [MgH₆ octahedron, angles 78 to 102°]", "Zn": "4 H at 1.62 Å [ZnH₄ tetrahedron, angles 106 to 113°]", "H1": "1 Zn at 1.62 Å and 3 Ca at 2.76 Å", "H2": "1 Zn at 1.62 Å, 1 Mg at 1.92 Å and 1 Ca at 2.49 Å"}, "shortest_distances_of_other_pairs_Å": {"Ca–Zn": 3.2, "Mg–Zn": 3.27, "Ca–Mg": 3.37}, "lowest_mixture_of_other_formulas": [{"formula": "CaZnH4", "space_group": "P2_1/c", "share_of_atoms": 0.457, "formation_energy_eV_per_atom": -0.369, "structure_is_by_analogy": true}, {"formula": "MgH2", "space_group": "P4_2/mnm", "share_of_atoms": 0.25, "formation_energy_eV_per_atom": -0.265, "structure_is_from": "the Materials Project"}, {"formula": "H2", "share_of_atoms": 0.195}, {"formula": "Ca4Zn51", "space_group": "R-3", "share_of_atoms": 0.098, "formation_energy_eV_per_atom": -0.196, "structure_is_from": "the Materials Project"}], "energy_above_that_mixture_meV_per_atom": 53}, "structure": {"cell": {"a": 4.778, "c": 6.742}, "sites": [["Ca", "1a", 0, 0, 0], ["Mg", "1b", 0, 0, 0.5], ["Zn", "2d", "1/3", "2/3", 0.2401], ["H", "2d", "1/3", "2/3", -0.0001], ["H", "6g", 0.0464, 0.3131, 0.3055]], "relaxed_in": "r²SCAN", "before_relaxation": {"source": "a calculated one from the Alexandria database", "space_group": "P-3", "cell": {"a": 4.71, "c": 6.786}, "sites": [["Ca", "1a", 0, 0, 0], ["Mg", "1b", 0, 0, 0.5], ["Zn", "2d", "1/3", "2/3", 0.2449], ["H", "2d", "1/3", "2/3", 0.0027], ["H", "6g", 0.0239, 0.3104, 0.3065]]}}, "notes_on_the_results": {"notes": ["DFT reaches this structure both by itself and after a learned potential has taken the relaxation's first steps. No distortion of lower symmetry was looked for, except any that an order of spins or orbitals brings, so the crystal may be unstable against one.", "Through its 12 H, Ca shares faces with 2 Mg, and edges with 6 Ca and 6 Zn. Through its 6 H, Mg shares faces with 2 Ca, and corners with 6 Zn. Through its 4 H, Zn shares edges with 3 Ca, and corners with 3 Mg.", "No moments survive from a start with parallel spins.", "The band gap is indirect, from a point near k = (0.04, 0.12, 0.07) to a point near k = (0.11, 0.02, 0.45). The least direct gap lies at a point near k = (0.09, 0.08, 0.12). Here k is in the reciprocal axes of the conventional cell."]}, "run_times": {"relaxation_and_ground_state": ["The learned potential PET-MAD, first guess at the structure, which DFT may not use (12 atoms): 14 s on 4 vCPUs (AMD EPYC).", "r²SCAN single point, 3 runs (12 atoms): from 7 s (81 k-points, spin-polarised) to 7 s (294 k-points) on 4 vCPUs (Intel Xeon), summing to 21 s.", "r²SCAN relaxation, 2 runs (12 atoms): 5 s (48 k-points, 5 steps) and 9 s (81 k-points, 8 steps) on 4 vCPUs (Intel Xeon).", "r²SCAN single point with band energies, 3 runs (12 atoms, 81 k-points): from 6 s (bands at 31 k-points) to 8 s (bands at 90 k-points) on 4 vCPUs (Intel Xeon), summing to 20 s.", "Together these used 4.6 vCPU-minutes."]}}